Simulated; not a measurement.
{"formula": "Sc5ZrIn4", "space_group": "Pmmm", "property": "relaxed structure and formation energy", "method": {"name": "r²SCAN", "program": "dft", "known_error": "On alloys and other crystals with few anions or none in our tests, it missed measured formation enthalpies by 0.05 eV per atom and volumes by 1.5% on average. Its competing phases and elements may have used any of our builds. Put on one zero, their energies agreed within 0.13 meV per atom in nine of ten, but about one magnetic run in fifty ended in another state."}, "notes": ["A learned potential took the relaxation's first steps, and DFT finished it. No distortion of lower symmetry was looked for, except any that an order of spins or orbitals brings, so the crystal may be unstable against one.", "The hull is built from a list of measured and predicted phases of these elements, in the same method. Most of those were relaxed by a learned potential and then loosely by DFT, which in a few left the potential's cell as it was.", "In our tests the cohesive energies of 22 transition metals missed by 0.4 eV per atom on average, and a compound carries its elements' errors in proportion.", "The states at the Fermi level are averaged over about 0.1 eV.", "A label such as Sc1 counts that element's sites, in the structure's order.", "The formation energy is relative to hcp Sc (ferromagnetic in r²SCAN, unlike the real metal; the moments lower that metal by about 40 meV per Sc atom), ω-Zr (lower in r²SCAN than its usual form) and tetragonal In.", "Our list of phases has no other structure of this formula, so none was compared.", "r²SCAN can give a metal moments that are too large, or that the real one lacks, and can choose the wrong order."], "caution": "Some of these results are doubtful; see the notes after them.", "values": {"formation_energy_eV_per_atom": -0.423, "energy_above_hull_meV_per_atom": 70, "cohesive_energy_eV_per_atom": 3.96, "band_gap_eV": 0.0, "states_at_fermi_level_per_eV_per_atom": 0.69, "unenhanced_sommerfeld_coefficient_mJ_per_K2_per_mol_of_atoms": 1.62, "density_g_per_cm3": 5.69, "volume_Å3_per_atom": 22.62, "magnetic_order": "ferrimagnetic", "kind_of_order_is_decided_in_this_method": false, "net_moment_μB_per_formula_unit": 1.43, "dimensions_of_bonding": 3, "is_polar": false, "nearest_neighbours_Å": {"Sc–In": 3.09, "Sc–Zr": 3.18}, "neighbours": {"Sc1": "8 In at 3.12 Å and 4 Sc (2 at 3.21 and 2 at 3.22 Å) [cuboctahedron]", "Sc2": "8 In (4 at 3.13 and 4 at 3.19 Å) and 4 Sc (1 at 3.21, 2 at 3.22 and 1 at 3.27 Å) [cuboctahedron]", "Sc3": "4 In at 3.09 Å, 4 Zr at 3.18 Å and 4 Sc (2 at 3.22, 1 at 3.27 and 1 at 3.44 Å) [cuboctahedron]", "Zr": "8 Sc at 3.18 Å, 2 Zr at 3.22 Å and 2 In at 3.26 Å [cuboctahedron]", "In1": "8 Sc (4 at 3.12 and 4 at 3.13 Å) and 4 In (1 at 3.20, 2 at 3.22 and 1 at 3.35 Å) [cuboctahedron]", "In2": "8 Sc (4 at 3.09 and 4 at 3.19 Å), 3 In (2 at 3.22 and 1 at 3.35 Å) and 1 Zr at 3.26 Å [cuboctahedron]"}, "lowest_mixture_of_other_formulas": [{"formula": "Sc5ZrIn3", "space_group": "P6_3/mcm", "share_of_atoms": 0.514, "formation_energy_eV_per_atom": -0.462, "structure_is_from": "Alexandria"}, {"formula": "ScIn", "space_group": "P4/mmm", "share_of_atoms": 0.429, "formation_energy_eV_per_atom": -0.556, "structure_is_from": "the Materials Project"}, {"formula": "Zr3In", "space_group": "Pm-3m", "share_of_atoms": 0.057, "formation_energy_eV_per_atom": -0.298, "structure_is_from": "the Materials Project"}], "energy_above_that_mixture_meV_per_atom": 70}, "structure": {"cell": {"a": 3.218, "b": 4.284, "c": 16.411}, "sites": [["Sc", "1a", 0, 0, 0], ["Sc", "2q", 0, 0, 0.1959], ["Sc", "2q", 0, 0, 0.3951], ["Zr", "1h", 0.5, 0.5, 0.5], ["In", "2t", 0.5, 0.5, 0.0974], ["In", "2t", 0.5, 0.5, 0.3012]], "relaxed_in": "r²SCAN", "before_relaxation": {"source": "a calculated one from the Alexandria database", "space_group": "Pmmm", "cell": {"a": 3.211, "b": 4.309, "c": 16.406}, "sites": [["Sc", "1a", 0, 0, 0], ["Sc", "2q", 0, 0, 0.1966], ["Sc", "2q", 0, 0, 0.398], ["Zr", "1h", 0.5, 0.5, 0.5], ["In", "2t", 0.5, 0.5, 0.0985], ["In", "2t", 0.5, 0.5, 0.3011]]}}, "notes_on_the_results": {"notes": ["The magnetic order is undecided, since the lowest states are too close to rank with confidence."]}, "run_times": {"relaxation_and_ground_state": ["The learned potential PET-MAD, first guess at the structure, which DFT may not use (10 atoms): 12 s on 4 vCPUs (Intel Xeon).", "r²SCAN single point, 20 runs (10 atoms): from 18 s (40 k-points, spin-polarised) to 2.3 min (200 k-points, spin-polarised, light settings) on 4 vCPUs (Intel Xeon), summing to 23 min.", "r²SCAN single point, 27 runs (spin-polarised): from 12 s (20 atoms, 96 k-points, light settings) to 53 s (20 atoms, 100 k-points, light settings) on 16 vCPUs, summing to 12 min.", "r²SCAN relaxation, 3 runs (spin-polarised, 5 steps): from 15 s (10 atoms, 180 k-points) to 1.9 min (20 atoms, 192 k-points) on 16 vCPUs, summing to 3.5 min.", "r²SCAN single point (10 atoms, 200 k-points, spin-polarised, light settings): 5.2 min on 4 vCPUs (Intel Xeon).", "r²SCAN single point with band energies (10 atoms, 384 k-points, bands at 206 k-points, spin-polarised): 70 s on 16 vCPUs (Intel Xeon).", "Together these used 6.4 vCPU-hours."]}}